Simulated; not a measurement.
{"formula": "HfZrRh2Sb2", "space_group": "Pm", "property": "Mössbauer parameters", "of": {"nucleus": "121Sb"}, "method": {"name": "r²SCAN", "program": "dft", "known_error": "In our tests its isomer shifts missed 16 measured ones by 0.5 mm/s on average, and its quadrupole couplings missed 83 measured ones of various elements, three of them Sb's, by 10% in the median."}, "notes": ["The parameters are for atoms at rest. Velocities are for the γ ray of 37.13 keV. The coupling is eQVzz, for the ground level's tabulated quadrupole moment Q of −543 mb (Stone, IAEA, INDC(NDS)-0833, 2021). A site's number counts its element's sites in the structure's order.", "The isomer shift is against InSb, from the density at the nucleus by a straight line that is fitted to the measured shifts of 16 sites. In our tests that line put InSb itself at +0.47 mm/s, and not at zero. How well it ranks similar crystals hasn't been tested.", "Spin–orbit coupling is left out, which can move the gradients at and beside Hf and Sb. In our tests it moved some heavy elements' by next to nothing, and Bi's in Bi₂Se₃ by over half.", "Where the asymmetry is near 1, the signs and Vzz's axis say little.", "The remaining notes are on the crystal's structure and ground state.", "The gap in r²SCAN is typically 20 to 30% too narrow, by our tests."], "structure": {"cell": {"a": 8.883, "b": 4.441, "c": 13.325, "beta": 109.47}, "sites": [["Hf", "1a", 0, 0, 0], ["Hf", "1a", 0.2497, 0, 0.4995], ["Hf", "1a", 0.4997, 0, 0], ["Hf", "1b", 0.3745, 0.5, 0.2495], ["Zr", "1a", 0.7498, 0, 0.4998], ["Zr", "1b", 0.1249, 0.5, 0.75], ["Zr", "1b", 0.6248, 0.5, 0.75], ["Zr", "1b", 0.8749, 0.5, 0.2498], ["Rh", "1a", 0.188, 0, 0.876], ["Rh", "1a", 0.4357, 0, 0.374], ["Rh", "1a", 0.6878, 0, 0.8761], ["Rh", "1a", 0.9386, 0, 0.375], ["Rh", "1b", 0.0632, 0.5, 0.1244], ["Rh", "1b", 0.312, 0.5, 0.6239], ["Rh", "1b", 0.5609, 0.5, 0.1244], ["Rh", "1b", 0.8122, 0.5, 0.6249], ["Sb", "1a", 0.1254, 0, 0.2494], ["Sb", "1a", 0.3748, 0, 0.7499], ["Sb", "1a", 0.6237, 0, 0.2494], ["Sb", "1a", 0.8752, 0, 0.7506], ["Sb", "1b", 0.0006, 0.5, 0.4998], ["Sb", "1b", 0.25, 0.5, 0.0003], ["Sb", "1b", 0.4986, 0.5, 0.499], ["Sb", "1b", 0.7499, 0.5, 0.0002]], "relaxed_in": "r²SCAN", "starting_structure": "a calculated one from the Open Quantum Materials Database"}, "values": {"sites": {"Sb1": {"isomer_shift_mm_per_s": 2.65, "quadrupole_coupling_mm_per_s": -0.69, "Vzz_1e21_V_per_m2": 1.58, "asymmetry": 0.32, "Vzz_axis": "along c"}, "Sb2": {"isomer_shift_mm_per_s": 2.52, "quadrupole_coupling_mm_per_s": -1.15, "Vzz_1e21_V_per_m2": 2.62, "asymmetry": 0.01, "Vzz_axis": "at 54° to its shortest bond (to Rh)"}, "Sb3": {"isomer_shift_mm_per_s": 2.57, "quadrupole_coupling_mm_per_s": -0.56, "Vzz_1e21_V_per_m2": 1.28, "asymmetry": 0.01, "Vzz_axis": "towards a neighbouring Rh"}, "Sb4": {"isomer_shift_mm_per_s": 2.51, "quadrupole_coupling_mm_per_s": -0.59, "Vzz_1e21_V_per_m2": 1.34, "asymmetry": 0.8, "Vzz_axis": "at 54° to its shortest bond (to Rh)"}, "Sb5": {"isomer_shift_mm_per_s": 2.58, "quadrupole_coupling_mm_per_s": 0.71, "Vzz_1e21_V_per_m2": -1.63, "asymmetry": 0.21, "Vzz_axis": "at 33° to its shortest bond (to Rh)"}, "Sb6": {"isomer_shift_mm_per_s": 2.72, "quadrupole_coupling_mm_per_s": 0.58, "Vzz_1e21_V_per_m2": -1.32, "asymmetry": 0.93, "Vzz_axis": "at 54° to its shortest bond (to Rh)"}, "Sb7": {"isomer_shift_mm_per_s": 2.59, "quadrupole_coupling_mm_per_s": -0.53, "Vzz_1e21_V_per_m2": 1.22, "asymmetry": 0.07, "Vzz_axis": "towards a neighbouring Rh"}, "Sb8": {"isomer_shift_mm_per_s": 2.64, "quadrupole_coupling_mm_per_s": 1.13, "Vzz_1e21_V_per_m2": -2.57, "asymmetry": 0.08, "Vzz_axis": "at 55° to its shortest bond (to Rh)"}}, "mean_isomer_shift_mm_per_s": 2.6}, "ground_state": {"method": "r²SCAN", "program": "dft", "energy_above_hull_meV_per_atom": 0, "magnetic_order": "none"}, "notes_on_the_results": {"notes": ["By Löwdin's projections, Sb2's valence shell holds 1.50 s and 3.70 p electrons, of which the p orbital along the axis of Vzz holds 1.23 electrons, and the two across it 1.24 each on average; Sb5's valence shell holds 1.49 s and 3.69 p electrons, of which the p orbital along the axis of Vzz holds 1.23 electrons, and the two across it 1.23 each on average; Sb8's valence shell holds 1.49 s and 3.68 p electrons, of which the p orbital along the axis of Vzz holds 1.23 electrons, and the two across it 1.22 each on average. These counts move charge from anions to cations, so they compare only between sites with like neighbours, and to about 0.03 electron. In our tests an imbalance of under 0.2 electron followed the gradient poorly. In a few test crystals an s electron was worth about −19 mm/s of shift, and a p electron +1."]}, "run_times": {"this_property": ["r²SCAN single point with electric field gradients (24 atoms, 72 k-points): 30 s on 16 vCPUs (Intel Xeon).", "r²SCAN single point (24 atoms, 72 k-points): 40 s on 16 vCPUs (AMD EPYC).", "Together these used 19 vCPU-minutes."]}}